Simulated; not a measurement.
{"formula": "Sr2Cu2ZrSe5", "space_group": "C2/m", "property": "elastic stiffness", "method": {"name": "r²SCAN, from the stresses under strains of about 1% with the atoms relaxed, at 0 K", "program": "dft", "known_error": "In our tests of r²SCAN on semiconductors and insulators without moments, the bulk modulus was typically 6% from the measured one (167 crystals), and the shear modulus 4%, mostly too high (57)."}, "notes": ["The constants are the independent ones, in Voigt's notation, with x along a and y in the plane of a and b.", "The first three moduli are a polycrystal's, as Hill's means of Reuss's and Voigt's bounds, and they give the sound speeds and the Debye temperature. The hydrostatic bulk modulus is a single crystal's, in the limit of zero pressure. The minimum conductivity is Cahill's estimate of what vibrations alone would carry in the same solid fully disordered, at high temperature, and isn't the crystal's.", "An elastically stable crystal can still have unstable vibrations.", "The remaining notes are on the crystal's structure and ground state.", "r²SCAN puts Cu's and Ag's filled d levels too high, so such a compound's gap is typically 0.6 to 1.1 eV too narrow, and can close."], "values": {"bulk_modulus_GPa": 52.2, "shear_modulus_GPa": 27.4, "young_modulus_GPa": 69.9, "poisson_ratio": 0.28, "elastically_stable": true, "elastic_constants_GPa": {"C11": 79.9, "C12": 34.9, "C13": 40.9, "C22": 120, "C23": 25.8, "C33": 72.5, "C44": 24.9, "C55": 25.3, "C66": 37.2, "C15": 1.1, "C25": 1.4, "C35": -2.1, "C46": 6.4}, "density_g_per_cm3": 5.58, "hydrostatic_bulk_modulus_GPa": 51.5, "bulk_modulus_bounds_GPa": [51.5, 52.9], "shear_modulus_bounds_GPa": [25.8, 28.9], "universal_anisotropy_index": 0.62, "bulk_over_shear_modulus": 1.91, "young_moduli_along_x_y_z_GPa": [53.0, 104, 50.7], "linear_compressibilities_along_x_y_z_per_TPa": [5.98, 4.7, 8.75], "longitudinal_sound_speed_km_per_s": 3.99, "transverse_sound_speed_km_per_s": 2.21, "mean_sound_speed_km_per_s": 2.47, "debye_temperature_K": 256, "minimum_lattice_thermal_conductivity_W_per_m_K": 0.57}, "structure": {"cell": {"a": 13.59, "b": 4.043, "c": 9.511, "beta": 116.08}, "sites": [["Sr", "4i", 0.1717, 0, 0.7013], ["Cu", "4i", 0.4467, 0, 0.7157], ["Zr", "2a", 0, 0, 0], ["Se", "2d", 0, 0.5, 0.5], ["Se", "4i", 0.1555, 0, 0.3023], ["Se", "4i", 0.3809, 0, 0.0545]], "relaxed_in": "r²SCAN", "starting_structure": "a calculated one, made by putting other elements into a structure from the Materials Project or the Crystallography Open Database and relaxing it with the learned potential PET-OMat"}, "ground_state": {"method": "r²SCAN", "program": "dft", "energy_above_hull_meV_per_atom": 7, "magnetic_order": "none"}, "run_times": {"this_property": ["r²SCAN relaxation in a fixed cell for the elastic constants, 8 runs (10 atoms, 14×14×14 k-mesh): from 8.3 min (6 steps) to 19 min (7 steps) on 16 vCPUs (AMD EPYC), summing to 1.8 h."]}}